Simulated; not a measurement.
{"formula": "Tl2PdI2Cl2", "space_group": "Pmm2", "property": "effective masses", "method": {"name": "r²SCAN+rVV10 without spin–orbit coupling or phonons, as the bare bands' conductivity masses, averaged over each edge's carriers at 300 K", "program": "The DFT code and BoltzTraP2 26.3.1"}, "notes": ["A carrier's mass is the harmonic mean over directions.", "The distance to the next band is the least at one k-point, among the states within 0.1 eV of the edge.", "Spin–orbit coupling on its heavy atoms can change the masses markedly.", "Coordinates of k are in the reciprocal axes of the conventional cell.", "The remaining notes are on the crystal's structure and ground state.", "With spin–orbit coupling a gap in r²SCAN+rVV10 is usually too narrow, so it needn't be nearer the real one than the gap without."], "caution": "Some of these results are doubtful; see the notes after them.", "structure": {"cell": {"a": 4.273, "b": 7.538, "c": 7.471}, "sites": [["Tl", "1a", 0, 0, 0], ["Tl", "1b", 0, 0.5, 0.4179], ["Pd", "1c", 0.5, 0, 0.4571], ["I", "2h", 0.5, 0.2429, 0.7015], ["Cl", "2h", 0.5, 0.2225, 0.2338]], "relaxed_in": "r²SCAN+rVV10", "starting_structure": "a calculated one from the Open Quantum Materials Database"}, "values": {"electron_mass_mₑ": 0.71, "electron_masses_by_direction_mₑ": {"along b": 0.49, "along c": 0.52, "along a": 3.7}, "electron_density_of_states_mass_mₑ": 0.92, "effective_density_of_conduction_states_at_300_K_per_cm3": 2.2e+19, "conduction_bottom_at": "zone-boundary point k = (0, 0.5, 0.5)", "distance_to_the_next_conduction_band_eV": 2.75, "hole_mass_mₑ": 0.66, "hole_masses_by_direction_mₑ": {"along a": 0.48, "along b": 0.8, "along c": 0.82}, "hole_density_of_states_mass_mₑ": 0.6, "effective_density_of_valence_states_at_300_K_per_cm3": 1.2e+19, "valence_top_at": "Γ", "distance_to_the_next_valence_band_eV": 0.06}, "ground_state": {"method": "r²SCAN+rVV10", "program": "dft", "energy_above_hull_meV_per_atom": 60, "magnetic_order": "none"}, "notes_on_the_results": {"notes": ["The gap of these bands, 0.80 eV, is well under HSE06's with spin–orbit coupling, 1.42, so their edges may be other states than the real ones, or have other shapes.", "The remaining notes are on the crystal's structure and ground state.", "In our tests on compounds of Rh, Ir, Pd, Pt or Au with oxygen or a halogen, so narrow a gap in r²SCAN+rVV10 was typically 45 to 65% narrower than HSE06's, which may itself be too wide."], "on_the_method": {"known_error": "These bands' gap is far from HSE06's, which our tests don't cover, and a light band's mass can then be off by a factor of two or more."}}, "run_times": {"this_property": ["r²SCAN+rVV10 single point with band energies, 2 runs (7 atoms, 90 k-points): 22 s (bands at 29 k-points) and 25 s (bands at 52 k-points) on 4 vCPUs (Intel Xeon).", "r²SCAN+rVV10 single point with band energies, 4 runs (7 atoms, 90 k-points): from 9 s (bands at 231 k-points) to 21 s (bands at 320 k-points) on 16 vCPUs, summing to 57 s.", "BoltzTraP2, band interpolation and Boltzmann transport (7 atoms, 5 bands, 523 irreducible k-points): 18 s on 4 vCPUs (Intel Xeon).", "Together these used 20 vCPU-minutes."]}}